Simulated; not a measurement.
{"formula": "Pt3Bi2Se2", "space_group": "I2_13", "property": "phonon-limited electrical resistivity", "method": {"name": "An attempt at harmonic phonons and their coupling to the electrons by linear response in r²SCAN, without spin–orbit coupling", "program": "dft", "known_error": "In our tests, several metals that have been made had an imaginary phonon in PBEsol, and of the 48 that didn't, three had one in r²SCAN."}, "caution": "The crystal's structure or ground state is in some doubt; see the notes after the results.", "values": {"resistivity_300K_microohm_cm": null}, "structure": {"cell": {"a": 8.608}, "sites": [["Pt", "12b", 0.2969, 0, 0.25], ["Bi", "8a", 0.0173, 0.0173, 0.0173], ["Se", "8a", 0.2821, 0.2821, 0.2821]], "relaxed_in": "r²SCAN", "starting_structure": "a calculated one from the Materials Project"}, "ground_state": {"method": "r²SCAN", "program": "dft", "energy_above_hull_meV_per_atom": 22, "magnetic_order": "none"}, "notes_on_the_results": {"notes": ["No value is given. In r²SCAN it has an imaginary harmonic phonon, of 1.5i meV at q = (1, 0, 0) in the reciprocal axes of the cell that is given, which is small enough to be an error of the meshes or the functional. Over the two modes of that frequency, Pt has 56% of the atoms' mean square displacement, Bi 28% and Se 16%. Of the mean square motion between Pt and its nearest neighbours (Se), nearly all is across the bonds. There were 2 runs, in which the phonons' mesh, the k-points and the Fermi surface's mesh stood for supercells of the following widths. At 15, 30 and 89 Å, a calculated phonon was imaginary, at 0.9i meV. At 15, 45 and 89 Å, a calculated phonon was imaginary, at 1.5i meV. Spin–orbit coupling is left out, which may matter with Pt and Bi.", "The remaining notes are on the crystal's structure and ground state.", "Learned potentials relaxed some other structures of this formula and put them higher, and DFT didn't calculate them, so one may still be lower."]}, "run_times": {"this_property": ["r²SCAN single point, 2 runs (14 atoms): 8 s (3×3×3 k-mesh) and 24 s (256 k-points) on 4 vCPUs (AMD EPYC).", "r²SCAN relaxation (14 atoms, 5×5×5 k-mesh, 3 steps): 6 s on 16 vCPUs (AMD EPYC).", "r²SCAN DFPT electron–phonon coupling with its ground state, Boltzmann resistivity and Eliashberg equations, completed despite an imaginary phonon, 2 runs (14 atoms, 2×2×2 q-mesh, 12×12×12 fine k- and q-mesh): 8.8 min (4×4×4 k-mesh) and 14 min (6×6×6 k-mesh) on 60 vCPUs (Intel Xeon).", "Together these used 23 vCPU-hours."]}}